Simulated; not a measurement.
{"formula": "La2MgSn", "space_group": "Fm-3m", "property": "Bader charges", "method": {"name": "r²SCAN, with Bader's analysis of the density", "program": "our DFT code", "known_error": "In our tests on over 100 crystals, our DFT code's and VASP's mean charges of an element differed by 0.01 e in the median, and by about 0.3 e at most, in perchlorates, where our DFT code's match a calculation with all the electrons."}, "notes": ["A Bader charge is not an oxidation state: in a salt it's usually smaller, and in an alloy it also counts how the atoms share the space.", "Our own script averages the atoms' charges, and gives any maximum of the density on a bond between two like atoms of a non-metal or metalloid to those atoms.", "Electrons between the atoms, as in an electride, count as an atom's unless the density has a maximum there.", "The values leave out spin–orbit coupling."], "caution": "The crystal's structure or ground state is in some doubt; see the notes after the results.", "structure": {"cell": {"a": 7.884}, "sites": [["La", "8c", 0.25, 0.25, 0.25], ["Mg", "4a", 0, 0, 0], ["Sn", "4b", 0.5, 0.5, 0.5]], "relaxed_in": "r²SCAN", "starting_structure": "a calculated one from the Alexandria database"}, "values": {"mean_charges_e": {"La": 1.0, "Mg": -0.12, "Sn": -1.87}, "mean_basin_volumes_Å3": {"La": 28.1, "Mg": 24.1, "Sn": 42.2}}, "ground_state": {"method": "r²SCAN", "program": "our DFT code", "energy_above_hull_meV_per_atom": 98, "magnetic_order": "none"}, "notes_on_the_results": {"notes": ["The remaining notes are on the crystal's structure and ground state.", "Another structure of this formula, one from Alexandria in space group P4/mmm, lies 27 meV per atom below the crystal."]}, "run_times": {"this_property": ["Our DFT code, r²SCAN single point with Bader charges (4 atoms, 12×12×12 k-mesh): 16 s on 4 vCPUs (Intel Xeon)."]}}